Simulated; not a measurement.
{"formula": "Rb2GeB4O9", "space_group": "P2_1", "property": "surface energy and band edges", "of": {"face": "(0 0 1)", "termination": "half a plane of O, with BO at 0.80 Å, half a plane of O at 1.29 Å and O at 1.67 Å beneath it as cut"}, "method": {"name": "r²SCAN on a slab", "program": "dft"}, "notes": ["The cut isn't flat, but goes round some atoms.", "The cut breaks 21.3 Rb–O (2.93 to 3.34 Å) and 3.0 Ge–O (1.77 Å) bonds per nm², for the two new faces together.", "The slab is bare and stoichiometric. A learned potential (PET-OMat) chose its cut and starting positions, from which r²SCAN relaxed it, with its middle held.", "The remaining notes are on the crystal's structure and ground state.", "The gap in r²SCAN is typically 20 to 30% too narrow, by our tests."], "caution": "Some of these results are doubtful; see the notes after them.", "structure": {"cell": {"a": 6.623, "b": 9.941, "c": 13.247, "beta": 90.39}, "sites": [["Rb", "2a", 0.2069, 0, 0.1266], ["Rb", "2a", 0.2456, 0.7248, 0.3843], ["Rb", "2a", 0.2719, 0.7218, 0.8643], ["Rb", "2a", 0.2787, 0.9426, 0.6182], ["Ge", "2a", 0.2424, 0.2161, 0.3699], ["Ge", "2a", 0.2553, 0.2257, 0.8837], ["B", "2a", 0.0062, 0.5281, 0.1754], ["B", "2a", 0.0985, 0.5527, 0.6613], ["B", "2a", 0.1578, 0.39, 0.0442], ["B", "2a", 0.1634, 0.4115, 0.5157], ["B", "2a", 0.3063, 0.3907, 0.2074], ["B", "2a", 0.3637, 0.4173, 0.7447], ["B", "2a", 0.4303, 0.5495, 0.5934], ["B", "2a", 0.4559, 0.5297, 0.0754], ["O", "2a", 0.0155, 0.9754, 0.9195], ["O", "2a", 0.0224, 0.4637, 0.5792], ["O", "2a", 0.0643, 0.1314, 0.2967], ["O", "2a", 0.0826, 0.3095, 0.9591], ["O", "2a", 0.0916, 0.3115, 0.4531], ["O", "2a", 0.1169, 0.1332, 0.7932], ["O", "2a", 0.1419, 0.4825, 0.2448], ["O", "2a", 0.1696, 0.4614, 0.7464], ["O", "2a", 0.2336, 0.3087, 0.1253], ["O", "2a", 0.2657, 0.6331, 0.6264], ["O", "2a", 0.3159, 0.4854, 0.0073], ["O", "2a", 0.3589, 0.4542, 0.5122], ["O", "2a", 0.3909, 0.3123, 0.2894], ["O", "2a", 0.4028, 0.1248, 0.4495], ["O", "2a", 0.4158, 0.1287, 0.9609], ["O", "2a", 0.4294, 0.3208, 0.8133], ["O", "2a", 0.4744, 0.4813, 0.1711], ["O", "2a", 0.494, 0.9637, 0.3203]], "relaxed_in": "r²SCAN", "starting_structure": "a measured one from the Crystallography Open Database", "slab": {"atoms": 128, "thickness_A": 26.5, "surface_cell": {"a": 6.62, "b": 9.94, "gamma": 90.0}}}, "values": {"surface_energy_J_per_m2": null, "ionisation_energy_eV": null, "electron_affinity_eV": null}, "ground_state": {"method": "r²SCAN", "program": "dft", "energy_above_hull_meV_per_atom": 0, "magnetic_order": "none"}, "notes_on_the_results": {"notes": ["More than 3.5 Å below the face, neighbouring atoms move 0.5 Å against each other as the slab relaxes, so it may no longer be a piece of this crystal. So its figures are unreliable, and none is given as a value."], "on_the_method": {"known_error": "None applies, since it gives no value."}}, "run_times": {"this_property": ["The learned potential PET-OMat, first guess at the structure, which DFT may not use (64 atoms): 32 s on 4 vCPUs (Intel Xeon).", "The learned potential PET-OMat, screening and relaxations of candidate slabs, 4 runs: from 6.8 min (at most 128 atoms, 1 face) to 18 min (at most 200 atoms, 4 faces) on 16 vCPUs (AMD EPYC), summing to 50 min.", "r²SCAN relaxation in a fixed cell, 8 runs (cell with vacuum): from 42 s (64 atoms, 6 k-points, 10 steps) to 7.4 min (128 atoms, 4 k-points, 13 steps) on 16 vCPUs, summing to 23 min.", "r²SCAN single point, 13 runs: from 19 s (128 atoms, 2 k-points, cell with vacuum) to 3.9 min (192 atoms, 6 k-points, cell with vacuum) on 16 vCPUs, summing to 15 min.", "r²SCAN single point with band energies, 5 runs: from 18 s (64 atoms, 18 k-points, bands at 1 k-point) to 3.8 min (192 atoms, 6 k-points, bands at 12 k-points, cell with vacuum) on 16 vCPUs, summing to 10 min.", "HSE06 single point with band energies (64 atoms, 8 k-points, bands at 2 k-points): 46 s on 32 vCPUs (Intel Xeon).", "HSE06 single point, 2 runs (128 atoms, 2 k-points, cell with vacuum): 3.0 to 4.1 min each on 16 vCPUs (Intel Xeon).", "Together these used 28 vCPU-hours.", "These runs were for 5 cuts of its faces together."]}}